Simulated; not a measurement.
{"formula": "Hf2GaAl", "space_group": "Amm2", "property": "electric field gradients and quadrupole couplings", "method": {"name": "r²SCAN", "program": "dft", "known_error": "In our tests on 74 crystals, 83 quadrupole couplings of various elements lay typically 10% from the measured ones, and within 25% four times in five, though small ones can be far off."}, "notes": ["The gradients are for atoms at rest. Vzz is the tensor's principal value of largest size. A coupling is the size of eQVzz/h, for the isotope's tabulated quadrupole moment Q (Stone, IAEA, INDC(NDS)-0833, 2021). A site's number counts its element's sites in the structure's order.", "Spin–orbit coupling is left out, which can move the gradients at and beside Hf. In our tests it moved some heavy elements' by next to nothing, and Bi's in Bi₂Se₃ by over half."], "caution": "Some of these results are doubtful; see the notes after them.", "values": {"sites": {"Hf1": {"Vzz_1e21_V_per_m2": -20.1, "asymmetry": 0.26, "isotope": "177Hf", "quadrupole_coupling_size_MHz": 1635, "highest_NQR_line_MHz": 348}, "Hf2": {"Vzz_1e21_V_per_m2": -14.5, "asymmetry": 0.75, "isotope": "177Hf", "quadrupole_coupling_size_MHz": 1182, "highest_NQR_line_MHz": 238}, "Ga": {"Vzz_1e21_V_per_m2": 5.9, "asymmetry": 0.15, "isotope": "69Ga", "quadrupole_coupling_size_MHz": 24.4, "highest_NQR_line_MHz": 12.2}, "Al": {"Vzz_1e21_V_per_m2": 1.48, "asymmetry": 0.48, "Vzz_axis": "along b", "isotope": "27Al", "quadrupole_coupling_size_MHz": 5.25, "highest_NQR_line_MHz": 1.51}}}, "structure": {"cell": {"a": 4.143, "b": 3.343, "c": 10.676}, "sites": [["Hf", "2a", 0, 0, 0], ["Hf", "2b", 0.5, 0, 0.3218], ["Ga", "2a", 0, 0, 0.7335], ["Al", "2b", 0.5, 0, 0.5894]], "relaxed_in": "r²SCAN", "starting_structure": "a calculated one from the Alexandria database"}, "ground_state": {"method": "r²SCAN", "program": "dft", "energy_above_hull_meV_per_atom": 34, "magnetic_order": "none"}, "notes_on_the_results": {"notes": ["By Löwdin's projections, Al's p orbital along the axis of Vzz holds 0.76 electrons, and the two across it 0.80 each on average. These counts move charge from anions to cations, so they compare only between sites with like neighbours, and to about 0.03 electron. In our tests an imbalance of under 0.2 electron followed the gradient poorly.", "At Hf1, Hf2 and Ga, a coarser mesh of k-points may change the gradient by up to a quarter, or by 0.04 × 10²¹ V/m² where it is small."]}, "run_times": {"this_property": ["r²SCAN single point with electric field gradients, 2 runs (4 atoms): 25 s (5,346 k-points) and 46 s (13,794 k-points) on 16 vCPUs (AMD EPYC).", "r²SCAN single point (4 atoms, 3,000 k-points): 58 s on 4 vCPUs (AMD EPYC).", "Together these used 23 vCPU-minutes."]}}